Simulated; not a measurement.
{"material": "amorphous GeO₂ on monolayer MoSe₂", "family": "amorphous insulators on monolayer channels", "design": {"channel": "MoSe2", "host": "Ge", "guest": null, "share": 0.4, "nitrogen": 0}, "what": "one periodic stack of amorphous GeO₂ and monolayer MoSe₂, with two interfaces", "formula": "Mo12Ge45H8O94Se24", "method": "A stack is periodic, with one perfect trigonal prismatic sheet of 12 formula units between the two faces of a film of the insulator. The film was melted and quenched alone by the learned potential PET-MAD, with every mass set to 25 u, and four hydrogens on each face, which extra anions balance (two H₂O in an oxide). Restraints kept it within 21 Å, the anions apart, and each hydrogen on an anion near its face. That potential, with D3's dispersion, laid the sheet on the film and set the stack's height. Then r²SCAN+rVV10 relaxed its atoms for up to about eight steps at Γ, and r²SCAN at one other k-point lined up the sheet and the film's middle by the potentials at their atoms. The insulator's edges are medians over 6 cells of the glass alone, which PET-MAD quenched and r²SCAN relaxed. They are from PBE0 with 1/ε∞ of exact exchange, in one snapshot of PET-MAD's zero-point and 300 K vibrations. The sheet is cut from the 2H crystal, as r²SCAN+rVV10 relaxes that. Its edges are the free sheet's in HSE06, each moved as spin–orbit coupling moves r²SCAN's. The code is our DFT code, but for the crystal, the spin–orbit shifts and the glass's ε∞, which are VASP's.", "check_against_measurements": {"summary": "This method failed its check, against 20 barriers for holes by photoemission on MoS₂ and WS₂ of one or more layers. A change of insulator was 1.31 eV off (root mean square), where 0.5 was allowed and predicting no change gives 1.28. The values were 1.0 eV off, and the worst, one each of TiO₂ and ZnO, 2.5 eV. Three changes of channel on silica were 0.95 eV off, against 0.57. Six conduction edges by internal photoemission were from 0.4 eV too low to 1.4 eV too high. These figures are from before hydrogen was tethered to the anions in the melt. The channel's gap, which the barrier for electrons subtracts, is unchecked, as are the density, the permittivity and the bonds.", "properties": {}}, "caveats": ["The barriers rest on the dipoles of the film's faces, which the potential and the assumed amount of hydrogen set, and the standard errors leave that out. The potential feels no long-range field, and nothing keeps a film unpolarised. So a stack's barriers are for the film's middle, between faces whose own can differ by 2 eV. An insulator that is grown on a sheet may meet it quite differently, and its screening of the sheet's gap isn't included.", "A stack has a gap if r²SCAN gives it over 0.3 eV at its one k-point. The others are averaged in, and the mean is unsound if they are the majority.", "By our own rule, a cell is partly crystallised if its cations' strongest Bragg peak is over half a perfect crystal's. Glassy ones have 0.15 to 0.4 of it, and some lie between.", "The hybrid's gaps of these glasses can miss those of real films by about 2 eV either way. Silica's is 9.9 eV against a measured 8.9 (Afanas'ev and Stesmans, 2000).", "The quick quench leaves defects in some films, such as molecules of water, or silicon with under four anions."], "this_stack": {"electron_barrier_ev": -0.112, "hole_barrier_ev": 4.958, "r2scan_gap_at_one_k_point_ev": 1.206}, "mean_of_all_stacks": {"electron_barrier_ev": 0.182, "hole_barrier_ev": 4.664, "percent_with_a_gap": 81.25}, "partly_crystallised": false, "strongest_bragg_peak_of_the_cations": 0.229, "closest_pair_across_without_hydrogen": {"atoms": "Se–O", "angstrom": 2.95}, "hydrogens_on_no_anion": 0, "oxygens_with_two_or_more_hydrogens": 0, "quench_ps": 15.0, "structure_from_learned_potential": {"lattice_angstrom": [[11.46, 0.0, 0.0], [-5.73, 9.924, 0.0], [0.0, 0.0, 28.624]], "sites_fractional": [["Mo", 0.1621, 0.6625, 0.0619], ["Se", 0.8308, 0.3315, 0.0034], ["Se", 0.8287, 0.3284, 0.1188], ["Mo", 0.3288, 0.9965, 0.0617], ["Se", 0.9964, 0.6636, 0.0044], ["Se", 0.9956, 0.6626, 0.12], ["Mo", 0.1621, 0.1624, 0.0633], ["Se", 0.829, 0.8288, 0.0044], ["Se", 0.828, 0.8303, 0.1199], ["Mo", 0.3288, 0.4957, 0.0625], ["Se", 0.9982, 0.1637, 0.0048], ["Se", 0.9932, 0.1622, 0.1202], ["Mo", 0.4944, 0.8287, 0.0604], ["Se", 0.1631, 0.4959, 0.0043], ["Se", 0.1616, 0.4961, 0.1201], ["Mo", 0.4959, 0.3297, 0.0628], ["Se", 0.1614, 0.9967, 0.0046], ["Se", 0.1625, 0.9951, 0.1204], ["Mo", 0.6624, 0.6626, 0.0622], ["Se", 0.3282, 0.3278, 0.0057], ["Se", 0.3294, 0.3301, 0.1208], ["Mo", 0.829, 0.9962, 0.0615], ["Se", 0.4951, 0.6602, 0.0037], ["Se", 0.4964, 0.6651, 0.1195], ["Mo", 0.6622, 0.1645, 0.0603], ["Se", 0.3268, 0.8289, 0.0033], ["Se", 0.3299, 0.8298, 0.1192], ["Mo", 0.8293, 0.4965, 0.062], ["Se", 0.4941, 0.1643, 0.0036], ["Se", 0.4969, 0.1625, 0.1196], ["Mo", 0.9953, 0.8293, 0.0624], ["Se", 0.6618, 0.4957, 0.0045], ["Se", 0.6633, 0.497, 0.1202], ["Mo", 0.9962, 0.3296, 0.0619], ["Se", 0.6629, 0.9964, 0.0027], ["Se", 0.6597, 0.9973, 0.1165], ["O", 0.4463, 0.547, 0.4132], ["Ge", 0.8788, 0.1022, 0.7791], ["O", 0.0683, 0.6545, 0.5533], ["O", 0.8353, 0.9389, 0.6296], ["Ge", 0.2902, 0.4672, 0.558], ["O", 0.6994, 0.2355, 0.3138], ["Ge", 0.0667, 0.5647, 0.3234], ["O", 0.7512, 0.0287, 0.7395], ["O", 0.7277, 0.3311, 0.219], ["O", 0.9474, 0.1101, 0.4905], ["O", 0.6743, 0.0659, 0.6492], ["O", 0.1801, 0.1934, 0.3431], ["O", 0.879, 0.826, 0.8894], ["Ge", 0.9831, 0.292, 0.5649], ["Ge", 0.4092, 0.9715, 0.3936], ["Ge", 0.4642, 0.1422, 0.7584], ["O", 0.1783, 0.8788, 0.4952], ["O", 0.0147, 0.9654, 0.5564], ["Ge", 0.4413, 0.4167, 0.7525], ["O", 0.3655, 0.821, 0.5288], ["O", 0.2452, 0.5805, 0.5819], ["O", 0.9514, 0.4741, 0.2791], ["Ge", 0.0918, 0.5658, 0.5995], ["O", 0.109, 0.66, 0.6501], ["O", 0.3134, 0.4293, 0.5009], ["O", 0.5589, 0.1885, 0.8103], ["O", 0.1506, 0.4074, 0.8237], ["O", 0.4031, 0.942, 0.3352], ["O", 0.7021, 0.4172, 0.3827], ["Ge", 0.113, 0.8142, 0.6394], ["Ge", 0.46, 0.5153, 0.8633], ["Ge", 0.8842, 0.364, 0.4669], ["Ge", 0.0734, 0.4851, 0.8555], ["Ge", 0.1376, 0.3716, 0.7628], ["Ge", 0.8749, 0.7202, 0.761], ["O", 0.8835, 0.7574, 0.2857], ["O", 0.6171, 0.6204, 0.337], ["O", 0.4712, 0.8488, 0.2569], ["O", 0.6171, 0.5861, 0.8904], ["Ge", 0.5288, 0.072, 0.8549], ["O", 0.8678, 0.2062, 0.2495], ["Ge", 0.1576, 0.3395, 0.3537], ["O", 0.8005, 0.6753, 0.4104], ["O", 0.7953, 0.7833, 0.7252], ["O", 0.0311, 0.8551, 0.7777], ["O", 0.5674, 0.1359, 0.4036], ["O", 0.8601, 0.5806, 0.9009], ["O", 0.8411, 0.2033, 0.8148], ["Ge", 0.5379, 0.8021, 0.8371], ["O", 0.4442, 0.7275, 0.3454], ["O", 0.9468, 0.7697, 0.6254], ["O", 0.2853, 0.0074, 0.4112], ["O", 0.9821, 0.6338, 0.3549], ["Ge", 0.8698, 0.8503, 0.412], ["O", 0.2022, 0.699, 0.2935], ["O", 0.206, 0.1298, 0.4864], ["O", 0.2998, 0.0268, 0.7763], ["Ge", 0.6236, 0.7325, 0.7316], ["O", 0.1843, 0.6096, 0.8929], ["Ge", 0.8566, 0.5625, 0.3975], ["O", 0.445, 0.8802, 0.433], ["Ge", 0.8983, 0.1152, 0.2941], ["O", 0.6641, 0.0428, 0.4829], ["O", 0.5974, 0.752, 0.7906], ["O", 0.1694, 0.9178, 0.6885], ["Ge", 0.8129, 0.0729, 0.4528], ["Ge", 0.6396, 0.8859, 0.2569], ["Ge", 0.7841, 0.656, 0.8705], ["O", 0.1447, 0.3086, 0.5738], ["Ge", 0.6079, 0.2639, 0.3556], ["O", 0.4162, 0.6445, 0.8588], ["O", 0.172, 0.3394, 0.416], ["O", 0.7194, 0.9742, 0.2065], ["O", 0.4674, 0.2846, 0.7343], ["Ge", 0.1767, 0.885, 0.7476], ["O", 0.6698, 0.1448, 0.8922], ["O", 0.9833, 0.0379, 0.2697], ["O", 0.8363, 0.1372, 0.5694], ["O", 0.5351, 0.7328, 0.4955], ["O", 0.88, 0.9743, 0.8118], ["Ge", 0.2947, 0.4791, 0.4454], ["O", 0.3212, 0.4454, 0.324], ["O", 0.9435, 0.3689, 0.8928], ["O", 0.3546, 0.2379, 0.2576], ["O", 0.5956, 0.8668, 0.581], ["O", 0.9146, 0.6061, 0.7328], ["Ge", 0.6159, 0.9902, 0.7032], ["O", 0.635, 0.7327, 0.2485], ["O", 0.3954, 0.0375, 0.8924], ["Ge", 0.6017, 0.1498, 0.4689], ["O", 0.6638, 0.5049, 0.2589], ["O", 0.5542, 0.8133, 0.6987], ["O", 0.9355, 0.5198, 0.4417], ["Ge", 0.4051, 0.7627, 0.4785], ["O", 0.5526, 0.5595, 0.7209], ["O", 0.6619, 0.8754, 0.88], ["O", 0.462, 0.5599, 0.5771], ["O", 0.4431, 0.217, 0.3425], ["O", 0.9969, 0.5418, 0.8159], ["O", 0.0342, 0.1989, 0.7529], ["Ge", 0.4529, 0.5801, 0.3533], ["O", 0.9921, 0.3748, 0.5115], ["O", 0.9561, 0.9322, 0.3619], ["Ge", 0.5789, 0.7207, 0.5541], ["O", 0.0724, 0.4611, 0.7334], ["Ge", 0.0037, 0.9223, 0.3052], ["Ge", 0.288, 0.1597, 0.3119], ["O", 0.4581, 0.4287, 0.8132], ["O", 0.2863, 0.4013, 0.737], ["Ge", 0.045, 0.5862, 0.757], ["Ge", 0.8134, 0.3184, 0.267], ["O", 0.8572, 0.2316, 0.4276], ["Ge", 0.7066, 0.662, 0.2842], ["O", 0.1782, 0.9811, 0.3014], ["O", 0.1958, 0.7426, 0.7551], ["Ge", 0.034, 0.023, 0.4994], ["Ge", 0.3719, 0.7911, 0.3072], ["O", 0.9014, 0.1013, 0.8982], ["Ge", 0.2134, 0.8115, 0.5435], ["O", 0.7165, 0.3128, 0.485], ["O", 0.448, 0.1114, 0.4929], ["Ge", 0.2823, 0.0371, 0.4713], ["O", 0.2674, 0.6156, 0.4568], ["Ge", 0.8349, 0.943, 0.8707], ["O", 0.7754, 0.6383, 0.8099], ["Ge", 0.837, 0.2025, 0.876], ["O", 0.3407, 0.4007, 0.9021], ["O", 0.4869, 0.9186, 0.8257], ["O", 0.7408, 0.7372, 0.5573], ["O", 0.5096, 0.0497, 0.7211], ["O", 0.7341, 0.9778, 0.3064], ["Ge", 0.7361, 0.0023, 0.6067], ["O", 0.9812, 0.2373, 0.336], ["O", 0.2331, 0.9014, 0.5955], ["Ge", 0.8813, 0.8488, 0.5913], ["O", 0.7681, 0.9259, 0.4209], ["O", 0.9743, 0.8902, 0.46], ["O", 0.1291, 0.4866, 0.358], ["O", 0.9685, 0.3983, 0.6066], ["H", 0.7076, 0.4027, 0.2259], ["H", 0.2831, 0.2152, 0.2354], ["H", 0.5669, 0.4456, 0.2601], ["H", 0.7691, 0.071, 0.2129], ["H", 0.8407, 0.4947, 0.8882], ["H", 0.2589, 0.3418, 0.8854], ["H", 0.2757, 0.6289, 0.8856], ["H", 0.3107, 0.9781, 0.8773]]}, "structure_after_r2scan": {"lattice_angstrom": [[11.46, 0.0, 0.0], [-5.73, 9.924, 0.0], [0.0, 0.0, 28.624]], "sites_fractional": [["Mo", 0.2066, 0.7469, 0.0578], ["Se", 0.8738, 0.4154, 0.9997], ["Se", 0.8737, 0.4139, 0.1155], ["Mo", 0.3736, 0.0803, 0.0575], ["Se", 0.0401, 0.7471, 0.9995], ["Se", 0.0405, 0.7474, 0.1161], ["Mo", 0.2067, 0.2472, 0.058], ["Se", 0.8729, 0.9134, 0.0003], ["Se", 0.8741, 0.9143, 0.1161], ["Mo", 0.3738, 0.5809, 0.0585], ["Se", 0.0407, 0.2472, 0.9996], ["Se", 0.0399, 0.2473, 0.1161], ["Mo", 0.5403, 0.9138, 0.0578], ["Se", 0.2078, 0.5803, 0.9999], ["Se", 0.2059, 0.5801, 0.116], ["Mo", 0.5402, 0.4136, 0.0584], ["Se", 0.2065, 0.0806, 0.9996], ["Se", 0.2071, 0.0802, 0.1158], ["Mo", 0.7064, 0.7473, 0.0584], ["Se", 0.3746, 0.4149, 0.0008], ["Se", 0.3733, 0.4134, 0.1165], ["Mo", 0.8741, 0.081, 0.0579], ["Se", 0.54, 0.7465, 1.0], ["Se", 0.54, 0.748, 0.1163], ["Mo", 0.7067, 0.2484, 0.0573], ["Se", 0.3734, 0.913, 0.9996], ["Se", 0.3736, 0.9138, 0.1157], ["Mo", 0.8741, 0.5814, 0.058], ["Se", 0.5395, 0.2478, 0.9994], ["Se", 0.54, 0.2462, 0.1159], ["Mo", 0.0402, 0.9135, 0.0578], ["Se", 0.7067, 0.5808, 0.0004], ["Se", 0.7072, 0.5805, 0.1165], ["Mo", 0.0402, 0.4136, 0.0576], ["Se", 0.7078, 0.0811, 0.9998], ["Se", 0.707, 0.0832, 0.1149], ["O", 0.4506, 0.5352, 0.4173], ["Ge", 0.8373, 0.0664, 0.779], ["O", 0.0707, 0.6402, 0.5548], ["O", 0.84, 0.9269, 0.6329], ["Ge", 0.2921, 0.4577, 0.5614], ["O", 0.7103, 0.2269, 0.3174], ["Ge", 0.0706, 0.5502, 0.3251], ["O", 0.6801, 0.9763, 0.7534], ["O", 0.7298, 0.3117, 0.2207], ["O", 0.9514, 0.0996, 0.4939], ["O", 0.6827, 0.0525, 0.657], ["O", 0.1902, 0.1839, 0.3468], ["O", 0.8425, 0.7854, 0.8873], ["Ge", 0.9851, 0.278, 0.5675], ["Ge", 0.4146, 0.963, 0.3957], ["Ge", 0.433, 0.1068, 0.7552], ["O", 0.1838, 0.8692, 0.4984], ["O", 0.0195, 0.9582, 0.5598], ["Ge", 0.3992, 0.3775, 0.7493], ["O", 0.3681, 0.8075, 0.5321], ["O", 0.2462, 0.5683, 0.5868], ["O", 0.9581, 0.4617, 0.28], ["Ge", 0.0901, 0.5513, 0.602], ["O", 0.1018, 0.6432, 0.6524], ["O", 0.3156, 0.4211, 0.5044], ["O", 0.5405, 0.1482, 0.8033], ["O", 0.1112, 0.3726, 0.8176], ["O", 0.4095, 0.9309, 0.3376], ["O", 0.7064, 0.4058, 0.3868], ["Ge", 0.1081, 0.7979, 0.6412], ["Ge", 0.4207, 0.4732, 0.8617], ["Ge", 0.8902, 0.3522, 0.4691], ["Ge", 0.0286, 0.4456, 0.8504], ["Ge", 0.0926, 0.3334, 0.7573], ["Ge", 0.8396, 0.6906, 0.7591], ["O", 0.8903, 0.7475, 0.2918], ["O", 0.6241, 0.6186, 0.3412], ["O", 0.4743, 0.8279, 0.2606], ["O", 0.5789, 0.5365, 0.8881], ["Ge", 0.4983, 0.0397, 0.852], ["O", 0.872, 0.1916, 0.2521], ["Ge", 0.1622, 0.3263, 0.3565], ["O", 0.8089, 0.6647, 0.4129], ["O", 0.7522, 0.748, 0.7243], ["O", 0.9961, 0.8275, 0.775], ["O", 0.5737, 0.1258, 0.4061], ["O", 0.8294, 0.536, 0.8909], ["O", 0.8195, 0.1765, 0.8162], ["Ge", 0.4958, 0.7616, 0.8358], ["O", 0.4423, 0.715, 0.3523], ["O", 0.9431, 0.7513, 0.6246], ["O", 0.2894, 0.9963, 0.414], ["O", 0.9867, 0.6194, 0.3569], ["Ge", 0.8767, 0.8394, 0.4147], ["O", 0.2071, 0.6873, 0.297], ["O", 0.2104, 0.1186, 0.489], ["O", 0.273, 0.9934, 0.7778], ["Ge", 0.5791, 0.6924, 0.7293], ["O", 0.1436, 0.5872, 0.8807], ["Ge", 0.8629, 0.5506, 0.3998], ["O", 0.4486, 0.8741, 0.4368], ["Ge", 0.9023, 0.1015, 0.2964], ["O", 0.67, 0.0314, 0.4851], ["O", 0.5258, 0.6954, 0.7859], ["O", 0.1546, 0.8987, 0.6905], ["Ge", 0.8186, 0.0615, 0.4551], ["Ge", 0.6444, 0.8713, 0.2568], ["Ge", 0.7461, 0.6152, 0.8685], ["O", 0.1474, 0.2972, 0.5765], ["Ge", 0.6157, 0.2547, 0.3578], ["O", 0.3836, 0.6067, 0.8622], ["O", 0.1748, 0.3278, 0.4191], ["O", 0.7079, 0.956, 0.2047], ["O", 0.432, 0.2483, 0.7321], ["Ge", 0.1459, 0.854, 0.7494], ["O", 0.6377, 0.1089, 0.8898], ["O", 0.9906, 0.0265, 0.273], ["O", 0.838, 0.124, 0.5738], ["O", 0.5391, 0.7262, 0.4984], ["O", 0.8575, 0.9464, 0.8101], ["Ge", 0.2974, 0.468, 0.4482], ["O", 0.3276, 0.4354, 0.3278], ["O", 0.9192, 0.3319, 0.893], ["O", 0.3671, 0.2305, 0.2614], ["O", 0.5981, 0.8585, 0.5854], ["O", 0.8819, 0.5808, 0.7288], ["Ge", 0.5837, 0.9568, 0.704], ["O", 0.645, 0.7196, 0.2502], ["O", 0.3718, 0.0371, 0.8863], ["Ge", 0.6068, 0.1381, 0.4712], ["O", 0.6774, 0.4925, 0.2672], ["O", 0.5269, 0.7835, 0.6931], ["O", 0.9421, 0.5083, 0.4442], ["Ge", 0.4077, 0.753, 0.4807], ["O", 0.5046, 0.5203, 0.716], ["O", 0.6322, 0.8425, 0.8732], ["O", 0.4646, 0.5529, 0.5798], ["O", 0.4494, 0.2044, 0.3463], ["O", 0.9445, 0.4903, 0.8093], ["O", 0.9732, 0.1651, 0.7432], ["Ge", 0.458, 0.5704, 0.3573], ["O", 0.9966, 0.362, 0.5141], ["O", 0.9708, 0.9265, 0.3667], ["Ge", 0.5804, 0.7138, 0.557], ["O", 0.0452, 0.4367, 0.7267], ["Ge", 0.0116, 0.9132, 0.309], ["Ge", 0.2957, 0.1496, 0.3145], ["O", 0.42, 0.3934, 0.8095], ["O", 0.2376, 0.3442, 0.734], ["Ge", 0.0068, 0.5514, 0.7533], ["Ge", 0.819, 0.3054, 0.2684], ["O", 0.8635, 0.22, 0.4298], ["Ge", 0.7136, 0.6521, 0.2884], ["O", 0.1861, 0.9712, 0.3048], ["O", 0.158, 0.7082, 0.7562], ["Ge", 0.0387, 0.0126, 0.5023], ["Ge", 0.377, 0.7773, 0.3108], ["O", 0.8695, 0.0618, 0.8982], ["Ge", 0.2158, 0.798, 0.5464], ["O", 0.7232, 0.3004, 0.4878], ["O", 0.4542, 0.1029, 0.4955], ["Ge", 0.2882, 0.0269, 0.4741], ["O", 0.2707, 0.6058, 0.4588], ["Ge", 0.8055, 0.9071, 0.8686], ["O", 0.7369, 0.6122, 0.8073], ["Ge", 0.8073, 0.1662, 0.8773], ["O", 0.296, 0.35, 0.8968], ["O", 0.4374, 0.8744, 0.8291], ["O", 0.7427, 0.7317, 0.5582], ["O", 0.4699, 0.0143, 0.7137], ["O", 0.7388, 0.961, 0.307], ["Ge", 0.7396, 0.9911, 0.6122], ["O", 0.9854, 0.2197, 0.3396], ["O", 0.2333, 0.8852, 0.5988], ["Ge", 0.883, 0.8387, 0.5928], ["O", 0.7746, 0.9151, 0.4231], ["O", 0.975, 0.8762, 0.4645], ["O", 0.1304, 0.4707, 0.3601], ["O", 0.9669, 0.3839, 0.6083], ["H", 0.7175, 0.3893, 0.224], ["H", 0.3049, 0.1955, 0.2355], ["H", 0.5805, 0.4344, 0.264], ["H", 0.7602, 0.0529, 0.2096], ["H", 0.7733, 0.4649, 0.9126], ["H", 0.2233, 0.285, 0.8776], ["H", 0.2319, 0.5937, 0.8808], ["H", 0.2843, 0.9634, 0.8778]]}, "definitions": "The barrier for holes is the channel's valence edge less the insulator's, and that for electrons is the insulator's conduction edge less the channel's. By our own rule, the glass's valence edge passes over one filled level for every 20 anions, which in oxides usually puts it 0.2 to 0.7 eV under the highest, and with nitrogen can put it further. Its conduction edge passes over up to as many empty levels that are spread over fewer than ten atoms.", "run_times": ["r²SCAN and HSE06 on the channel in our DFT code, 2 runs (3 to 12 atoms): 10 to 58 s each on 16 vCPUs (AMD EPYC).", "melt, quench and vibrations of the glass with PET-MAD, 6 runs (114 atoms): 2,234 to 2,953 s each on 4 vCPUs (AMD EPYC).", "r²SCAN relaxation of the glass in our DFT code, 6 runs (114 atoms): 148 to 634 s each on 16 vCPUs (AMD EPYC, Intel Xeon).", "levels of the glass in our DFT code, once with HSE06 and twice with dielectric-dependent PBE0, 6 runs (114 atoms): 408 to 4,064 s each on 16 vCPUs (AMD EPYC, Intel Xeon).", "melt and quench of the film with PET-MAD, 16 runs (147 atoms): 1,257 to 2,269 s each on 4 vCPUs (AMD EPYC, Intel Xeon).", "relaxation of the sheet on the film with PET-MAD and D3, 16 runs (183 atoms): 307 to 753 s each on 4 vCPUs (AMD EPYC, Intel Xeon).", "r²SCAN+rVV10 relaxation of the stack in our DFT code, 16 runs (183 atoms): 97 to 170 s each on 16 vCPUs (AMD EPYC)."]}